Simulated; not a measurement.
{"formula": "Tl3MnSb2S6", "space_group": "P-1", "property": "Mössbauer parameters", "of": {"nucleus": "121Sb"}, "method": {"name": "r²SCAN", "program": "dft", "known_error": "In our tests its isomer shifts missed 16 measured ones by 0.5 mm/s on average, and its quadrupole couplings missed 83 measured ones of various elements, three of them Sb's, by 10% in the median."}, "notes": ["The parameters are for atoms at rest. Velocities are for the γ ray of 37.13 keV. The coupling is eQVzz, for the ground level's tabulated quadrupole moment Q of −543 mb (Stone, IAEA, INDC(NDS)-0833, 2021).", "The hyperfine field rests on the calculated magnetic order, leaves out its orbital and dipolar parts, and isn't given as a value. At Sb in Pd₂MnSb it was 15% too large (Phys. Rev. C 13, OSTI 7362589).", "The isomer shift is against InSb, from the density at the nucleus by a straight line that is fitted to the measured shifts of 16 sites. In our tests that line put InSb itself at +0.47 mm/s, and not at zero. How well it ranks similar crystals hasn't been tested.", "Spin–orbit coupling is left out, which can move the gradients at and beside Tl and Sb. In our tests it moved some heavy elements' by next to nothing, and Bi's in Bi₂Se₃ by over half.", "The gradients are those of the magnetic state, whose order, uneven filling of the orbitals or slight distortion can give a site a gradient or an asymmetry that the structure's symmetry forbids.", "The remaining notes are on the crystal's structure and ground state.", "r²SCAN can choose the wrong magnetic order, or give one to a crystal that really has none."], "caution": "The crystal's structure or ground state is in some doubt; see the notes after the results.", "structure": {"cell": {"a": 6.644, "b": 6.917, "c": 7.76, "alpha": 101.69, "beta": 96.66, "gamma": 117.42}, "sites": [["Tl", "1a", 0, 0, 0], ["Tl", "2i", 0.3006, 0.6535, 0.0104], ["Mn", "1h", 0.5, 0.5, 0.5], ["Sb", "2i", 0.1721, 0.8383, 0.5206], ["S", "2i", 0.1294, 0.4003, 0.3287], ["S", "2i", 0.2797, 0.2311, 0.7198], ["S", "2i", 0.492, 0.1766, 0.298]], "relaxed_in": "r²SCAN", "starting_structure": "a calculated one from the Alexandria database"}, "values": {"sites": {"Sb": {"isomer_shift_mm_per_s": -6.22, "quadrupole_coupling_mm_per_s": 6.02, "Vzz_1e21_V_per_m2": -13.7, "asymmetry": 0.08, "Vzz_axis": "at 56° to its shortest bond (to S)", "contact_hyperfine_field_T": null}}}, "ground_state": {"method": "r²SCAN", "program": "dft", "energy_above_hull_meV_per_atom": 46, "magnetic_order": "antiferromagnetic"}, "notes_on_the_results": {"notes": ["At Sb the calculation gives a contact hyperfine field of size 10.7 T.", "By Löwdin's projections, Sb's valence shell holds 1.85 s and 2.36 p electrons, of which the p orbital along the axis of Vzz holds 0.88 electrons, and the two across it 0.74 each on average. These counts move charge from anions to cations, so they compare only between sites with like neighbours, and to about 0.03 electron. In our tests an imbalance of under 0.2 electron followed the gradient poorly. In a few test crystals an s electron was worth about −19 mm/s of shift, and a p electron +1.", "The remaining notes are on the crystal's structure and ground state.", "The crystal's relaxation began in space group C2/m with 12 atoms in the primitive cell, and didn't keep that symmetry.", "Calculated moments can open a gap as narrow as this crystal's in one that is really a metal, as r²SCAN's do in TaSe₂, though a real gap may also be wider."]}, "run_times": {"this_property": ["r²SCAN single point with electric field gradients (24 atoms, 84 k-points, spin-polarised): 83 s on 16 vCPUs (Intel Xeon).", "r²SCAN single point (24 atoms, 84 k-points, spin-polarised): 2.1 min on 16 vCPUs (Intel Xeon).", "Together these used 56 vCPU-minutes."]}}